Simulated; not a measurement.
{"formula": "Mg4Zn3In", "space_group": "P4/mmm", "property": "optical response and colour of a metal", "method": {"name": "r²SCAN", "program": "dft", "known_error": "In our tests on 21 metals, its reflectance near 633 nm missed the measured one by 4 percentage points in the median, but by 19 to 28 in copper, TiN and AuAl₂, and in an earlier test by 38 in VN."}, "notes": ["The spectrum is that of independent particles, without local fields or spin–orbit coupling. The free electrons' damping isn't calculated, but taken as 0.1 eV. The transitions between bands are smeared by 0.1 eV, and their lifetimes, which would smooth peaks and dips, are left out.", "A reflectance is a flat surface's at normal incidence, and the colour is that of its mirror reflection in daylight. They and ε are means over polarisations. The film is free-standing and has that mean ε, and the sunlight is AM1.5G. The sphere is far smaller than the wavelength, and a value for a range is a mean over photon energy. The dip is the lowest clear local minimum from 390 to 750 nm, and its place is only rough.", "The lowest plasmon is taken as the first energy at which ε₁ rises through zero with an ε₂ under 2, or under 5 if that zero is sharp. The strongest peak of energy loss can lie far higher. Over 8 eV ε₁ often grazes zero, so the plasmon can be many eV wide, and another zero could have counted. Its energy hasn't been tested against measurement."], "structure": {"cell": {"a": 4.691, "c": 6.826}, "sites": [["Mg", "4i", 0, 0.5, 0.2342], ["Zn", "1a", 0, 0, 0], ["Zn", "1b", 0, 0, 0.5], ["Zn", "1c", 0.5, 0.5, 0], ["In", "1d", 0.5, 0.5, 0.5]], "relaxed_in": "r²SCAN", "starting_structure": "a calculated one from the Alexandria database"}, "values": {"unscreened_plasma_energy_of_free_electrons_eV": 8.82, "polarisation_of_plasmon_and_onset": "none, as they are those of the mean ε", "lowest_plasmon_eV": 11.66, "interband_onset_eV": null, "reflectance_percent": {"450 nm": 81, "550 nm": 71, "633 nm": 83, "650 nm": 87}, "permittivity_at_633_nm": {"ε1": -19, "ε2": 9.2}, "dip_in_reflectance": {"wavelength_nm": 570, "reflectance_percent": 71}, "interband_ε2": {"0.5 eV": 99, "0.75 eV": 83, "1 eV": 42, "1.25 eV": 19, "1.5 eV": 12, "2 eV": 9.3, "3 eV": 7.9, "5 eV": 1.2}, "plasmonic_quality_−ε1/ε2_at_633_nm": 2.1, "colour_CIELAB": {"L*": 89, "a*": 6, "b*": -5, "C*": 8}, "sunlight_absorbed_by_an_opaque_piece_percent": 14, "daylight_through_a_10_nm_film_percent": 21, "width_of_hyperbolic_range_eV": 0.0, "absorption_of_a_small_sphere_in_water_um2_per_um3": {"400 to 700 nm": 8.3, "700 to 1350 nm": 0.9}, "mean_interband_ε2_from_800_to_2500_nm": 48}, "ground_state": {"method": "r²SCAN", "program": "dft", "energy_above_hull_meV_per_atom": 84, "magnetic_order": "none"}, "notes_on_the_results": {"notes": ["With the transitions between bands, the lowest plasmon lies at 11.66 eV, where the mean ε₁ rises through zero and ε₂, with the free electrons' part, is 0.31.", "Up to 8 eV, the mean ε₂ of the transitions between bands has a local peak of 18 at 2.4 eV. It is already over 1 at 0.3 eV, the lowest energy that is looked at, so no onset is given. A clear window, in which it stays under 1 just above the plasmon, is looked for only where the plasmon lies under 5 eV.", "Between 0.5 and 5 eV, a small sphere of it in water absorbs with its most prominent peak at 2.12 eV, where its cross-section for each volume is 10 μm² per μm³ and ε is −13 + 16i for the polarisation that absorbs most. By 5 eV that cross-section has risen further, to 101. The sphere's plasmon needs ε₁ near −3.5 and a small ε₂."]}, "run_times": {"this_property": ["r²SCAN single point with independent-particle optics (8 atoms, 392 k-points, 196-point k-mesh for the optics, 91 bands, k·p interpolation between the k-points): 48 s on 4 vCPUs (AMD EPYC)."]}}